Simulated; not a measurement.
{"formula": "Pt2O3", "space_group": "Cmmm", "property": "plasma frequency and Fermi velocity", "method": {"name": "r²SCAN", "program": "The DFT code and BoltzTraP2 26.3.1", "known_error": "In our tests on 28 metals, its plasma frequencies missed the measured ones by 13% in the median and were mostly too high, most of all in the magnets Fe and FeSn, at 1.7 and 2.6 times the measured."}, "notes": ["BoltzTraP2 interpolated the bands from 1991 irreducible k-points. The sums over the Fermi surface are at 300 K, without spin–orbit coupling. The plasma frequency is Drude's, unscreened. All electrons are taken to have one mean free path λ, which isn't calculated. Correlations that make electrons heavier are left out."], "structure": {"cell": {"a": 7.483, "b": 10.132, "c": 3.111}, "sites": [["Pt", "2a", 0, 0, 0], ["Pt", "2b", 0.5, 0, 0], ["Pt", "4f", 0.25, 0.25, 0.5], ["O", "4j", 0, 0.1371, 0.5], ["O", "8p", 0.1944, 0.3687, 0]], "relaxed_in": "r²SCAN", "starting_structure": "a calculated one from the Alexandria database"}, "values": {"plasma_frequency_eV": 1.87, "rms_fermi_velocity_1e5_m_per_s": 2.23, "resistivity_times_mean_free_path_1e-16_ohm_m2": 35.9, "lowest_plasma_frequency_eV": 1.18, "highest_plasma_frequency_eV": 2.18, "resistivity_times_mean_free_path_along_best_axis_1e-16_ohm_m2": 28.3, "resistivity_times_mean_free_path_along_worst_axis_1e-16_ohm_m2": 67.7}, "ground_state": {"method": "r²SCAN", "program": "dft", "energy_above_hull_meV_per_atom": 124, "magnetic_order": "none"}, "notes_on_the_results": {"notes": ["The plasma frequency is 2.18 eV along a, 2.09 along c and 1.18 along b, with a root mean square of 1.87. On their own k-mesh, these sums have 0.32 states per eV and atom at the Fermi level.", "The resistivity times λ is 28.3 × 10⁻¹⁶ Ω m² along c, 29.8 along a and 67.7 along b, with a harmonic mean of 35.9."]}, "run_times": {"this_property": ["r²SCAN single point with band energies (10 atoms, 384 k-points, bands at 120 k-points): 28 s on 4 vCPUs (Intel Xeon).", "r²SCAN single point with band energies, 7 runs (10 atoms, 384 k-points): from 7 s (bands at 320 k-points) to 21 s (bands at 995 k-points) on 16 vCPUs, summing to 79 s.", "BoltzTraP2, band interpolation and Boltzmann transport, 4 runs (10 atoms, 3 bands): from 3 s (120 irreducible k-points) to 21 s (1,991 irreducible k-points) on 4 vCPUs (AMD EPYC), summing to 32 s.", "Together these used 25 vCPU-minutes."]}}